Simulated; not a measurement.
{"formula": "Bi3InSe6", "space_group": "Cmc2_1", "property": "relaxed structure and formation energy", "method": {"name": "r²SCAN+rVV10", "program": "dft"}, "notes": ["The values with spin–orbit coupling rest on a further run, with no atom moved. All the others leave it out. In our tests on four compounds of Pb, formation energies lay 0.12 eV per atom below measured enthalpies on average without the coupling, and 0.03 below with it.", "The hull is built from a list of measured and predicted phases of these elements, in the same method. Most of those were relaxed by a learned potential and then loosely by DFT, which in a few left the potential's cell as it was.", "Without spin–orbit coupling, which lowers free atoms of Tl, Pb, Bi and Po, the cohesive energy is too high.", "A label such as Bi1 counts that element's sites, in the structure's order.", "The formation energy is relative to rhombohedral Bi, fcc In and trigonal Se.", "Without spin–orbit coupling, the gap in r²SCAN+rVV10 of a compound of Pb, Bi or Po can be far wider than the real one, as it is in PbTe and Bi₂Te₃.", "With spin–orbit coupling a gap in r²SCAN+rVV10 is usually too narrow, so it needn't be nearer the real one than the gap without."], "caution": "Some of these results are doubtful; see the notes after them.", "structure": {"cell": {"a": 11.509, "b": 14.255, "c": 6.956}, "sites": [["Bi", "4a", 0, 0.0972, 0], ["Bi", "8b", 0.1865, 0.3999, 0.098], ["In", "4a", 0, 0.3011, 0.6267], ["Se", "4a", 0, 0.2769, 0.2638], ["Se", "4a", 0, 0.4642, 0.793], ["Se", "8b", 0.1627, 0.0338, 0.2977], ["Se", "8b", 0.1721, 0.2281, 0.8206]], "relaxed_in": "r²SCAN+rVV10", "before_relaxation": {"source": "a calculated one from the Alexandria database", "space_group": "Cmc2_1", "cell": {"a": 11.705, "b": 14.614, "c": 7.004}, "sites": [["Bi", "4a", 0, 0.0971, 0], ["Bi", "8b", 0.1855, 0.3927, 0.0647], ["In", "4a", 0, 0.3032, 0.6179], ["Se", "4a", 0, 0.2794, 0.2516], ["Se", "4a", 0, 0.4629, 0.7937], ["Se", "8b", 0.1625, 0.0262, 0.2835], ["Se", "8b", 0.1709, 0.2286, 0.8096]]}}, "values": {"formation_energy_eV_per_atom": -0.429, "energy_above_hull_meV_per_atom": 68, "cohesive_energy_eV_per_atom": 3.08, "band_gap_eV": 1.24, "gap_is_direct": false, "least_direct_gap_eV": 1.33, "density_g_per_cm3": 7.08, "volume_Å3_per_atom": 28.53, "magnetic_order": "none", "formation_energy_with_spin_orbit_eV_per_atom": -0.344, "band_gap_with_spin_orbit_eV": 0.86, "least_direct_gap_with_spin_orbit_eV": 0.92, "dimensions_of_bonding": 3, "is_polar": true, "nearest_neighbours_Å": {"In–Se": 2.55, "Bi–Se": 2.88}, "neighbours": {"Bi1 and Bi2": "7 Se at 2.88 to 3.19 Å", "In": "4 Se (1 at 2.55, 1 at 2.60 and 2 at 2.61 Å) [InSe₄ tetrahedron, angles 97 to 124°]", "Se1 and Se4": "1 In at 2.55 to 2.61 Å and 3 Bi at 2.89 to 3.15 Å", "Se2": "1 In at 2.60 Å and 4 Bi (2 at 3.15 and 2 at 3.19 Å)", "Se3": "4 Bi (1 at 2.88, 2 at 2.93 and 1 at 3.00 Å)"}, "shortest_distances_of_other_pairs_Å": {"Bi–In": 3.9}, "lowest_mixture_of_other_formulas": [{"formula": "Bi2Se3", "space_group": "R-3m", "share_of_atoms": 0.75, "formation_energy_eV_per_atom": -0.439, "structure_is_from": "the Materials Project"}, {"formula": "In2Se3", "space_group": "I4_1/amd", "share_of_atoms": 0.25, "formation_energy_eV_per_atom": -0.674, "structure_is_by_analogy": true}], "energy_above_that_mixture_meV_per_atom": 68}, "measured": ["Measured on Bi1.5In0.5Se3 (alloy, R-3m): band gap 0.6 eV (film, optical)."], "notes_on_the_results": {"notes": ["DFT reaches this structure both by itself and after a learned potential has taken the relaxation's first steps. No distortion of lower symmetry was looked for, except any that an order of spins or orbitals brings, so the crystal may be unstable against one.", "Through its 7 Se, Bi1 shares edges with 8 Bi and 1 In, and corners with 2 Bi and 1 In. Through its 7 Se, Bi2 shares a face with 1 Bi, edges with 5 Bi and 1 In, and corners with 5 Bi and 3 In. Through its 4 Se, In shares edges with 3 Bi, and corners with 7 Bi.", "Another structure of this formula, one from the Materials Project in space group R3m, lies 64 meV per atom below the crystal. That structure has a formation energy of −0.493 eV per atom and 28.1 Å³ per atom, and is listed with 10 atoms in its primitive cell. On its own mesh of k-points, that structure's gap is 1.0 eV in r²SCAN+rVV10.", "No moments survive from a start with parallel spins.", "The band gap is indirect, from a point near k = (0, 0.67, 0) to the zone-boundary point k = (0, 0, 0.5). The least direct gap lies at Γ. Here k is in the reciprocal axes of the conventional cell.", "Its band edges weren't searched for again with spin–orbit coupling, so its gap with that may be too wide."], "on_the_method": {"known_error": "On compounds with a large volume per atom in our tests, it missed measured formation enthalpies by 0.06 eV per atom and volumes by 1.7% on average. Its competing phases and elements may have used any of our builds. Put on one zero, their energies agreed within 0.13 meV per atom in nine of ten, but about one magnetic run in fifty ended in another state."}}, "run_times": {"relaxation_and_ground_state": ["The learned potential PET-MAD, first guess at the structure, which DFT may not use (20 atoms): 13 s on 4 vCPUs (AMD EPYC).", "r²SCAN+rVV10 single point, 3 runs (20 atoms, 16 k-points): from 19 s to 42 s (spin-polarised) on 4 vCPUs (AMD EPYC), summing to 1.7 min.", "r²SCAN+rVV10 single point (20 atoms, 64 k-points): 15 s on 16 vCPUs (AMD EPYC).", "r²SCAN+rVV10 relaxation, 2 runs (20 atoms, 16 k-points): 16 s (8 steps) and 25 s (9 steps) on 16 vCPUs (AMD EPYC).", "r²SCAN+rVV10 single point with band energies, 3 runs (20 atoms, 16 k-points): from 23 s (bands at 48 k-points) to 30 s (bands at 37 k-points) on 16 vCPUs (AMD EPYC), summing to 78 s.", "r²SCAN+rVV10 single point with band energies, 2 runs (20 atoms, 16 k-points): 22 s (bands at 5 k-points) and 23 s (bands at 7 k-points) on 4 vCPUs (AMD EPYC).", "r²SCAN+rVV10+SOC single point with band energies (20 atoms, 16 k-points, bands at 12 k-points): 41 s on 16 vCPUs (AMD EPYC).", "Together these used 57 vCPU-minutes."]}}